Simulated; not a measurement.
{"formula": "La3BiTe2", "space_group": "P-3m1", "property": "relaxed structure and formation energy", "method": {"name": "r²SCAN+rVV10", "program": "dft"}, "notes": ["A learned potential took the relaxation's first steps, and DFT finished it. No distortion of lower symmetry was looked for, except any that an order of spins or orbitals brings, so the crystal may be unstable against one.", "The values with spin–orbit coupling rest on a further run, with no atom moved. All the others leave it out.", "The hull is built from a list of measured and predicted phases of these elements, in the same method. Most of those were relaxed by a learned potential and then loosely by DFT, which in a few left the potential's cell as it was.", "Without spin–orbit coupling, which lowers free atoms of Tl, Pb, Bi and Po, the cohesive energy is too high.", "The states at the Fermi level are averaged over about 0.1 eV.", "A label such as La1 counts that element's sites, in the structure's order.", "The formation energy is relative to double hcp La, rhombohedral Bi and trigonal Te."], "structure": {"cell": {"a": 4.616, "c": 11.252}, "sites": [["La", "1a", 0, 0, 0], ["La", "2d", "1/3", "2/3", 0.332], ["Bi", "1b", 0, 0, 0.5], ["Te", "2d", "1/3", "2/3", 0.8351]], "relaxed_in": "r²SCAN+rVV10", "before_relaxation": {"source": "a calculated one from the Open Quantum Materials Database", "space_group": "P-3m1", "cell": {"a": 4.617, "c": 11.324}, "sites": [["La", "1a", 0, 0, 0], ["La", "2d", "1/3", "2/3", 0.3309], ["Bi", "1b", 0, 0, 0.5], ["Te", "2d", "1/3", "2/3", 0.835]]}}, "values": {"formation_energy_eV_per_atom": -1.674, "energy_above_hull_meV_per_atom": 5, "cohesive_energy_eV_per_atom": 5.05, "band_gap_eV": 0.0, "states_at_fermi_level_per_eV_per_atom": 0.53, "unenhanced_sommerfeld_coefficient_mJ_per_K2_per_mol_of_atoms": 1.24, "density_g_per_cm3": 7.05, "volume_Å3_per_atom": 34.6, "magnetic_order": "none", "formation_energy_with_spin_orbit_eV_per_atom": -1.665, "band_gap_with_spin_orbit_eV": 0.0, "states_at_fermi_level_with_spin_orbit_per_eV_per_atom": 0.53, "dimensions_of_bonding": 3, "is_polar": false, "nearest_neighbours_Å": {"La–Te": 3.25, "La–Bi": 3.27}, "neighbours": {"La1": "6 Te at 3.25 Å [LaTe₆ octahedron]", "La2": "3 Te at 3.26 Å and 3 Bi at 3.27 Å", "Bi": "6 La at 3.27 Å [octahedron]", "Te": "6 La (3 at 3.25 and 3 at 3.26 Å) [TeLa₆ octahedron]"}, "lowest_mixture_of_other_formulas": [{"formula": "La2BiTe", "space_group": "I4_1/amd", "share_of_atoms": 0.667, "formation_energy_eV_per_atom": -1.598, "structure_is_from": "Alexandria"}, {"formula": "LaTe", "space_group": "Fm-3m", "share_of_atoms": 0.333, "formation_energy_eV_per_atom": -1.842, "structure_is_from": "the Materials Project"}], "energy_above_that_mixture_meV_per_atom": 5}, "notes_on_the_results": {"notes": ["Through its 6 Te, La1 shares edges with 12 La, and corners with 6 La (La–Te–La 180°). Through its 3 Te, La2 shares edges with 3 La, and corners with 9 La (La–Te–La 90 to 180°). That count leaves out Bi.", "Another structure of this formula, one from Alexandria in space group Cmmm, lies 5 meV per atom below the crystal. That structure has a formation energy of −1.680 eV per atom and 34.6 Å³ per atom, and is listed with 12 atoms in its primitive cell. On its own mesh of k-points, that structure's gap is zero in r²SCAN+rVV10.", "No lower state came from starting with parallel or opposed spins."], "on_the_method": {"known_error": "On compounds with a large volume per atom in our tests, it missed measured formation enthalpies by 0.06 eV per atom and volumes by 1.7% on average. Its competing phases and elements may have used any of our builds. Put on one zero, their energies agreed within 0.13 meV per atom in nine of ten, but about one magnetic run in fifty ended in another state."}}, "run_times": {"relaxation_and_ground_state": ["The learned potential PET-MAD, first guess at the structure, which DFT may not use (6 atoms): 13 s on 4 vCPUs (AMD EPYC).", "r²SCAN+rVV10 single point, 7 runs (6 atoms): from 8 s (243 k-points, light settings) to 19 s (243 k-points, spin-polarised, light settings) on 4 vCPUs (AMD EPYC), summing to 87 s.", "r²SCAN+rVV10 single point, 3 runs (12 atoms, 128 k-points, spin-polarised, light settings): 11 to 13 s each on 16 vCPUs, summing to 36 s.", "r²SCAN+rVV10 relaxation, 2 runs (6 atoms): 6 s (243 k-points, 4 steps) and 13 s (540 k-points, 5 steps) on 16 vCPUs (AMD EPYC).", "r²SCAN+rVV10 single point with band energies (6 atoms, 243 k-points, bands at 139 k-points): 8 s on 16 vCPUs (Intel Xeon).", "r²SCAN+rVV10 single point with density of states (6 atoms, 144 k-points, 1,152-point k-mesh for the density of states): 7 s on 16 vCPUs (AMD EPYC).", "r²SCAN+rVV10+SOC single point with density of states (6 atoms, 144 k-points, 1,152-point k-mesh for the density of states): 22 s on 16 vCPUs (AMD EPYC).", "Together these used 31 vCPU-minutes."]}}